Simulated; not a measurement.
{"formula": "AgCuCdSiTe4", "space_group": "I-4", "property": "point defect", "of": {"defect": "Ag on Cd's site"}, "method": {"name": "HSE06 supercell at one k-point, with the atoms held where r²SCAN+rVV10 left them after a search in PBEsol, and corrected for its size", "program": "VASP 6.6.1, with our DFT code for the band gap and the permittivities, and pydefect 0.10.1 for the correction", "known_error": "This sort of defect wasn't checked systematically, but donors' levels deeper than 0.1 eV were 0.3 eV from measured ones on average, and anion vacancies' 0.5 eV."}, "notes": ["Charges from +1 to −3 were calculated, in a supercell of 48 atoms whose images lie 11.5 Å apart. There, at one mean-value k-point, away from Γ, VASP relaxed twelve defect structures with PBEsol, and then, with r²SCAN+rVV10, the best at each charge that the defect held. A relaxation stops, often at its first step in the second functional, once it is predicted to gain under 4 meV more in the first or 8 meV in the second, and that gain is counted. One that runs out of steps may have up to 50 meV left. The size correction (after Kumagai and Oba) uses a static permittivity of 11.9 to 12.7 by axis.", "Where Ag has a partly filled d or f shell, its levels are less sure, since its structures and spins are r²SCAN's, and a hybrid too can misplace such a shell.", "Only the nearest neighbours are listed, so longer bonds may be left out.", "A shallow level's depth isn't the hybrid's own, since the model takes its mass and permittivity from the study in r²SCAN.", "The remaining notes are on the crystal's structure and ground state.", "r²SCAN+rVV10 puts Cu's and Ag's filled d levels too high, so such a compound's gap is typically 0.6 to 1.1 eV too narrow, and can close.", "With spin–orbit coupling a gap in r²SCAN+rVV10 is usually too narrow, so it needn't be nearer the real one than the gap without."], "caution": "Some of these results are doubtful; see the notes after them.", "structure": {"cell": {"a": 6.231, "c": 12.021}, "sites": [["Ag", "2a", 0, 0, 0], ["Cu", "2b", 0, 0, 0.5], ["Cd", "2c", 0, 0.5, 0.25], ["Si", "2d", 0, 0.5, 0.75], ["Te", "8g", 0.2151, 0.2581, 0.6214]], "relaxed_in": "r²SCAN+rVV10", "starting_structure": "a calculated one from the Open Quantum Materials Database"}, "values": {"host_band_gap_eV": 1.16, "stable_charges": [0, -1], "transition_levels": [{"charges": "0/-1", "above_valence_band_eV": 0.04, "below_conduction_band_eV": 1.13, "kind": "shallow acceptor"}]}, "ground_state": {"method": "r²SCAN+rVV10", "program": "our DFT code", "energy_above_hull_meV_per_atom": 12, "magnetic_order": "none"}, "notes_on_the_results": {"notes": ["VASP then ran HSE06 on two of the defect's structures and on the perfect cell, with the atoms held. Those are the states that were stable in r²SCAN or might become so, and the hybrid hasn't tested any other charge. The valence-band top is the perfect cell's highest level, moved by r²SCAN's step from its k-point to the true top, and the gap of 1.2 eV is HSE06's by our DFT code. These values leave out spin–orbit coupling, which narrows the ground state's gap by 0.18 eV.", "As the Fermi level rises through the gap, the defect's charge goes from 0 to −1. (0/−1) is shallow: no deeper state of its hole was found, and a hydrogen-like model with a calculated band mass of 0.41 free-electron masses binds it by roughly 0.037 eV. No positive state was found to be stable in the gap.", "Counting from the valence-band top, the study from r²SCAN+rVV10's energies, in the same gap, has (0/−1) shallow, about 0.037 eV from the valence-band top by a hydrogen-like model.", "At a charge of −1, it has 4 Te at 2.78 Å, where Cd had 4 Te at 2.85 Å.", "In HSE06 some of the charge is in a band at a charge of 0, so that state is left out.", "These further numbers aren't settled. A state at a charge of 0 isn't counted, since some of the charge is in a band. If it is counted, then by HSE06's own states, at 0 and −1, (0/−1) lies 0.15 eV above the valence-band top. The energy of so spread a hole depends on the cell. At its one k-point, the perfect crystal's highest filled level lies 0.12 eV below the valence-band top, and the hole gains up to 0.09 eV by exchange with itself."]}, "run_times": {"this_property": ["Our DFT code, r²SCAN single point, 2 runs (8 atoms): 13 s (36 k-points) and 16 s (200 k-points) on 4 vCPUs.", "Our DFT code, r²SCAN single point with band energies, 3 runs (8 atoms): from 21 s (5×5×5 k-mesh, bands at 3 k-points) to 62 s (5×5×5 k-mesh, bands at 87 k-points) on 4 vCPUs (Intel Xeon), summing to 1.8 min.", "Our DFT code, HSE06 single point with band energies (8 atoms, 75 k-points, bands at 1 k-point): 65 s on 16 vCPUs (AMD EPYC).", "Our DFT code, HSE06 single point (8 atoms, 75 k-points): 52 s on 16 vCPUs (AMD EPYC).", "Our DFT code, r²SCAN DFPT Γ-point phonons, permittivity and Born charges with their ground state (8 atoms, 200 k-points, further k-points of its own for the field's response): 1.9 min on 16 vCPUs (AMD EPYC).", "pydefect, finite-size charge corrections, 12 runs: 2 to 3 s each on 4 vCPUs, summing to 26 s.", "Its runs, timed or not, include those on the perfect crystal, and the semilocal search for the defect's structures."]}}